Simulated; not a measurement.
{"formula": "Cr3Ir", "space_group": "Pm-3n", "property": "relaxed structure and ground state", "method": {"name": "PBEsol", "program": "dft", "in_general": "The crystal is relaxed with density functional theory in a plane-wave PAW code, using PBEsol, a GGA functional, with spin. DFT starts from a learned potential's guess (PET-MAD or PET-OMat) where that lies near the starting structure, and from the starting structure too where the guess goes far. A few collinear magnetic orders are tried wherever a moment survives, and the relaxation keeps the starting symmetry unless such an order lowers it. All this is at 0 K, for perfectly ordered crystals, without zero-point energy, spin–orbit coupling, a Hubbard U or long-range dispersion forces."}, "structure": {"cell": {"a": 4.592}, "sites": [["Cr", "6c", 0.25, 0, 0.5], ["Ir", "2a", 0, 0, 0]], "relaxed_in": "PBEsol", "starting_structure": "a measured one from the Crystallography Open Database", "before_relaxation": {"space_group": "Pm-3n", "cell": {"a": 4.685}, "sites": [["Cr", "6c", 0.25, 0, 0.5], ["Ir", "2a", 0, 0, 0]]}}, "values": {"volume_Å3_per_atom": 12.1, "density_g_per_cm3": 11.94, "formation_energy_eV_per_atom": -0.066, "band_gap_eV": 0.0, "magnetic_order": "none"}, "measured": ["Measured at an unlisted temperature: a = 4.685 Å (Flükiger et al., Journal of Physics and Chemistry of Solids 32, 459, 1971; COD 1524369). The relaxed volume is 5.8% smaller."], "notes_on_the_results": {"notes": ["Relaxed Cr₃Ir: space group Pm-3n, 8 atoms in the primitive cell, 12.10 Å³ per atom, 11.94 g/cm³", "Neighbours: Cr has 10 Cr (2 at 2.30 and 8 at 2.81 Å) and 4 Ir at 2.57 Å. Ir has 12 Cr at 2.57 Å [icosahedron]. The shortest Ir–Ir distance is 3.98 Å.", "Formation energy: −0.066 eV per atom, from bcc Cr (space group Im-3m) and fcc Ir (space group Fm-3m).", "Magnetism: no moments. No lower state came from starting with parallel or opposed spins.", "Band gap (PBEsol): none, so it is a metal. The density of states at the Fermi level, averaged over about 0.1 eV, is 1.47 per eV per atom."]}, "run_times": {"this_calculation": ["PBEsol single point, 19 runs: from 4 s (8 atoms, 5×5×5 k-mesh, spin-polarised) to 74 s (16 atoms, 250 k-points, spin-polarised, light settings) on 4 vCPUs, summing to 6.8 min.", "PBEsol single point (16 atoms, 6×6×6 k-mesh, spin-polarised, light settings): 9 s on 16 vCPUs (AMD EPYC).", "PBEsol relaxation, 2 runs (8 atoms, 500 k-points): 5 s (5 steps) and 16 s (4 steps) on 4 vCPUs (AMD EPYC).", "PBEsol relaxation, 4 runs (8 atoms, 500 k-points, spin-polarised): from 7 s (7 steps) to 19 s (6 steps) on 16 vCPUs, summing to 57 s.", "PBEsol single point with band energies (8 atoms, 500 k-points, bands at 91 k-points): 13 s on 4 vCPUs (AMD EPYC).", "Together these used 47 vCPU-minutes."]}}